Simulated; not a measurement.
{"formula": "BaCoIrGe2", "space_group": "I-4m2", "property": "relaxed structure and formation energy", "method": {"name": "r²SCAN", "program": "dft", "known_error": "On magnetic metals in our tests, it missed measured formation enthalpies by 0.08 eV per atom and volumes by 2% on average. Its competing phases and elements may have used one too. Put on one zero, their energies agreed within 0.13 meV per atom in nine of ten, but about one magnetic run in fifty ended in another state."}, "notes": ["A learned potential took the relaxation's first steps, and DFT finished it. No distortion of lower symmetry was looked for, except any that an order of spins or orbitals brings, so the crystal may be unstable against one.", "The values with spin–orbit coupling rest on a further run, with no atom moved and the spins started along c. All the others leave it out.", "The hull is built from a list of measured and predicted phases of these elements, in the same method. Most of those were relaxed by a learned potential and then loosely by DFT, which in a few left the potential's cell as it was.", "In our tests the cohesive energies of 22 transition metals missed by 0.4 eV per atom on average, and a compound carries its elements' errors in proportion.", "The states at the Fermi level are averaged over about 0.1 eV.", "Our list of phases has no other structure of this formula, so none was compared.", "r²SCAN puts the magnetic metals Cr, Fe and Co too low in energy beside many of their compounds, so one that has been made can seem unstable, most of all where that element is among its competing phases. In our tests, the formation energies of CoSb, Co₂P, Zr₂Co, HfCo₂, FeGe, FeSi and Cr₃Si lay about 0.1 to 0.2 eV per atom above measured ones, but those of Pt's alloys with Cr or Fe (CrPt₃, FePt, FePt₃ and Fe₃Pt) lay about as far below."], "caution": "Some of these results are doubtful; see the notes after them.", "structure": {"cell": {"a": 4.092, "c": 12.326}, "sites": [["Ba", "2a", 0, 0, 0], ["Co", "2c", 0, 0.5, 0.25], ["Ir", "2d", 0, 0.5, 0.75], ["Ge", "4e", 0, 0, 0.3503]], "relaxed_in": "r²SCAN", "before_relaxation": {"source": "a calculated one from the Open Quantum Materials Database", "space_group": "I-4m2", "cell": {"a": 4.129, "c": 12.326}, "sites": [["Ba", "2a", 0, 0, 0], ["Co", "2c", 0, 0.5, 0.25], ["Ir", "2d", 0, 0.5, 0.75], ["Ge", "4e", 0, 0, 0.352]]}}, "values": {"formation_energy_eV_per_atom": -0.499, "energy_above_hull_meV_per_atom": 40, "cohesive_energy_eV_per_atom": 4.83, "band_gap_eV": 0.0, "states_at_fermi_level_per_eV_per_atom": 0.26, "unenhanced_sommerfeld_coefficient_mJ_per_K2_per_mol_of_atoms": 0.61, "density_g_per_cm3": 8.59, "volume_Å3_per_atom": 20.64, "magnetic_order": "antiferromagnetic", "kind_of_order_is_decided_in_this_method": false, "net_moment_μB_per_formula_unit": 0.0, "formation_energy_with_spin_orbit_eV_per_atom": -0.492, "band_gap_with_spin_orbit_eV": 0.0, "states_at_fermi_level_with_spin_orbit_per_eV_per_atom": 0.26, "dimensions_of_bonding": 3, "is_polar": false, "nearest_neighbours_Å": {"Co–Ge": 2.39, "Ir–Ge": 2.39, "Ba–Ge": 3.43}, "neighbours": {"Ba": "8 Ge at 3.43 Å, 4 Co at 3.70 Å, 4 Ir at 3.70 Å and 4 Ba at 4.09 Å", "Co": "4 Ge at 2.39 Å, 4 Ir at 2.89 Å and 4 Ba at 3.70 Å", "Ir": "4 Ge at 2.39 Å, 4 Co at 2.89 Å and 4 Ba at 3.70 Å", "Ge": "2 Co at 2.39 Å, 2 Ir at 2.39 Å and 4 Ba at 3.43 Å"}, "shortest_distances_of_other_pairs_Å": {"Ge–Ge": 3.69}, "lowest_mixture_of_other_formulas": [{"formula": "BaIr2Ge2", "space_group": "P2_1/c", "share_of_atoms": 0.5, "formation_energy_eV_per_atom": -0.701, "structure_is_by_analogy": true}, {"formula": "BaGe2", "space_group": "Pnma", "share_of_atoms": 0.3, "formation_energy_eV_per_atom": -0.631, "structure_is_from": "the Materials Project"}, {"formula": "Co", "share_of_atoms": 0.2}], "energy_above_that_mixture_meV_per_atom": 40}, "notes_on_the_results": {"notes": ["The formation energy is relative to bcc Ba, ferromagnetic fcc Co (lower in r²SCAN than its usual form), fcc Ir and diamond Ge.", "The magnetic order is undecided, since the lowest states are too close to rank with confidence. Only some starts reach its moments, and DFT often gives such a metal moments that the real one lacks, so this one's may not be real.", "Its electrons could fill whole bands, but these overlap the next by at least 1.11 eV."]}, "run_times": {"relaxation_and_ground_state": ["The learned potential PET-OMat, first guess at the structure, which DFT may not use (5 atoms): 6 s on 4 vCPUs (AMD EPYC).", "r²SCAN single point, 10 runs: from 8 s (5 atoms, 288 k-points, light settings) to 60 s (10 atoms, 144 k-points, spin-polarised, light settings) on 4 vCPUs (AMD EPYC), summing to 3.5 min.", "r²SCAN single point, 2 runs (10 atoms, spin-polarised): 18 s (144 k-points, light settings) and 55 s (576 k-points) on 16 vCPUs (AMD EPYC).", "r²SCAN relaxation, 2 runs (5 atoms, 400 k-points): 10 s (4 steps) and 11 s (5 steps) on 4 vCPUs (AMD EPYC).", "r²SCAN relaxation (10 atoms, 576 k-points, spin-polarised, 4 steps): 87 s on 16 vCPUs (AMD EPYC).", "r²SCAN single point with band energies (10 atoms, 576 k-points, bands at 320 k-points, spin-polarised): 1.7 min on 16 vCPUs (AMD EPYC).", "r²SCAN single point with density of states (10 atoms, 108 k-points, 864-point k-mesh for the density of states, spin-polarised): 36 s on 16 vCPUs (AMD EPYC).", "r²SCAN+SOC single point with density of states (10 atoms, 108 k-points, 864-point k-mesh for the density of states): 5.4 min on 16 vCPUs (AMD EPYC).", "Together these used 3.0 vCPU-hours."]}}